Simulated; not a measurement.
{"formula": "Ni5Rh2Pt2", "space_group": "C2/m", "property": "plasma frequency and Fermi velocity", "method": {"name": "r²SCAN", "program": "The DFT code and BoltzTraP2 26.3.1", "known_error": "In our tests on 28 metals, its plasma frequencies missed the measured ones by 13% in the median and were mostly too high, most of all in the magnets Fe and FeSn, at 1.7 and 2.6 times the measured."}, "notes": ["BoltzTraP2 interpolated the bands from 4361 irreducible k-points. The sums over the Fermi surface are at 300 K, without spin–orbit coupling. The plasma frequency is Drude's, unscreened. All electrons are taken to have one mean free path λ, which isn't calculated. Correlations that make electrons heavier are left out.", "These are the figures of the magnetic order that is given, and can change much with that order.", "The remaining notes are on the crystal's structure and ground state.", "The magnetic orders were compared without spin–orbit coupling, which is strong on Rh, and can change which is lowest.", "r²SCAN can give a metal moments that are too large, or that the real one lacks, and can choose the wrong order."], "structure": {"cell": {"a": 10.956, "b": 3.731, "c": 5.815, "beta": 108.29}, "sites": [["Ni", "2a", 0, 0, 0], ["Ni", "4i", 0.222, 0, 0.3238], ["Ni", "4i", 0.3327, 0, 0.0035], ["Rh", "4i", 0.1201, 0, 0.6781], ["Pt", "4i", 0.4389, 0, 0.6745]], "relaxed_in": "r²SCAN", "starting_structure": "a calculated one from the Alexandria database"}, "values": {"plasma_frequency_eV": 5.08, "rms_fermi_velocity_1e5_m_per_s": 3.63, "resistivity_times_mean_free_path_1e-16_ohm_m2": 8.86, "lowest_plasma_frequency_eV": 4.72, "highest_plasma_frequency_eV": 5.4, "resistivity_times_mean_free_path_along_best_axis_1e-16_ohm_m2": 8.0, "resistivity_times_mean_free_path_along_worst_axis_1e-16_ohm_m2": 9.89, "spin_polarisation_of_current_percent": 35}, "ground_state": {"method": "r²SCAN", "program": "dft", "energy_above_hull_meV_per_atom": 29, "magnetic_order": "ferromagnetic"}, "notes_on_the_results": {"notes": ["The plasma frequency is 5.40 eV at 13° from a, 5.10 along b and 4.72 at 13° from the normal to the ab plane, with a root mean square of 5.08.", "The resistivity times λ is 8.00 × 10⁻¹⁶ Ω m² at 9° from a, 8.88 along b and 9.89 at 9° from the normal to the ab plane, with a harmonic mean of 8.86.", "The mean plasma frequency is 4.17 eV for the majority spin and 2.90 eV for the minority spin, which add in squares. In these sums the two spins have 0.19 and 0.75 states per eV and atom, with root-mean-square velocities of 6.71 and 2.32 × 10⁵ m/s. With one relaxation time, the current's spin polarisation is 35%, in favour of the majority spin."]}, "run_times": {"this_property": ["r²SCAN single point with band energies, 21 runs (9 atoms, 784 k-points, spin-polarised): from 35 s (bands at 241 k-points) to 60 s (bands at 397 k-points) on 16 vCPUs (AMD EPYC), summing to 16 min.", "BoltzTraP2, band interpolation and Boltzmann transport, 3 runs (9 atoms, 20 bands): from 23 s (482 irreducible k-points) to 26 s (195 irreducible k-points) on 4 vCPUs (AMD EPYC), summing to 74 s.", "BoltzTraP2, band interpolation and Boltzmann transport (9 atoms, 20 bands, 4,361 irreducible k-points): 63 s on 32 vCPUs (AMD EPYC).", "Together these used 4.9 vCPU-hours."]}}